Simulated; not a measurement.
{"formula": "Ir3InB", "space_group": "Pm-3m", "property": "Bader charges", "method": {"name": "r²SCAN, with Bader's analysis of the density", "program": "our DFT code", "known_error": "In our tests on over 100 crystals, our DFT code's and VASP's mean charges of an element differed by 0.01 e in the median, and by about 0.3 e at most, in perchlorates, where our DFT code's match a calculation with all the electrons."}, "notes": ["A Bader charge is not an oxidation state: in a salt it's usually smaller, and in an alloy it also counts how the atoms share the space.", "Our own script averages the atoms' charges, and gives any maximum of the density on a bond between two like atoms of a non-metal or metalloid to those atoms.", "Electrons between the atoms, as in an electride, count as an atom's unless the density has a maximum there.", "The values leave out spin–orbit coupling."], "values": {"mean_charges_e": {"Ir": -0.4, "In": 1.11, "B": 0.09}, "mean_basin_volumes_Å3": {"Ir": 17.3, "In": 13.7, "B": 5.4}}, "structure": {"cell": {"a": 4.14}, "sites": [["Ir", "3c", 0, 0.5, 0.5], ["In", "1a", 0, 0, 0], ["B", "1b", 0.5, 0.5, 0.5]], "relaxed_in": "r²SCAN", "starting_structure": "a calculated one from the Alexandria database"}, "ground_state": {"method": "r²SCAN", "program": "our DFT code", "energy_above_hull_meV_per_atom": 106, "magnetic_order": "none"}, "run_times": {"this_property": ["Our DFT code, r²SCAN single point with Bader charges (5 atoms, 1,372 k-points): 26 s on 4 vCPUs (Intel Xeon)."]}}